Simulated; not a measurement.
{"formula": "CsTlI4", "space_group": "P2_1/c", "property": "lattice thermal conductivity", "of": {"temperature_K": 300}, "method": {"name": "the phonons' Boltzmann equation with three-phonon, four-phonon and isotope scattering, and wave-like tunnelling between branches, on forces from r²SCAN+rVV10", "program": "The DFT code, phono3py 4.13 and FourPhonon 1.3, with our own scripts for the force constants", "known_error": "In our tests near 300 K, some in PBEsol, crystals that were too anharmonic for this method or had imaginary modes came out at 0.3 to 4 times the measured value."}, "notes": ["The crystal is taken as perfectly ordered, and any mixing of its elements on one kind of site, as in a solid solution, would usually lower the conductivity, and greatly if their masses differ widely.", "An element's sites are numbered in the order in which the structure lists them.", "Wavevectors q are in the reciprocal axes of the conventional cell.", "The vibrations are calculated without spin–orbit coupling, which can shift them with such heavy atoms.", "The remaining notes are on the crystal's structure and ground state.", "The gap of a halide in r²SCAN+rVV10 is typically 25 to 35% too narrow, by our tests.", "With spin–orbit coupling a gap in r²SCAN+rVV10 is usually too narrow, so it needn't be nearer the real one than the gap without."], "caution": "Some of these results are doubtful; see the notes after them.", "structure": {"cell": {"a": 7.224, "b": 18.66, "c": 8.445, "beta": 104.43}, "sites": [["Cs", "4e", 0.1898, 0.1322, 0.2902], ["Tl", "4e", 0.1876, 0.6276, 0.7965], ["I", "4e", 0.209, 0.1564, 0.7931], ["I", "4e", 0.2758, 0.5459, 0.0857], ["I", "4e", 0.2768, 0.5441, 0.5521], ["I", "4e", 0.3492, 0.7367, 0.3635]], "relaxed_in": "r²SCAN+rVV10", "starting_structure": "a calculated one from the Materials Project"}, "values": {"conductivity_W_per_m_K": null}, "ground_state": {"method": "r²SCAN+rVV10", "program": "dft", "energy_above_hull_meV_per_atom": 24, "magnetic_order": "none"}, "notes_on_the_results": {"notes": ["The conductivity isn't settled, since at 300 K the calculated widths of its phonons are on average 20.6% of their frequencies, counting none as over 100%, and we trust this perturbation theory only up to 8%. Without four-phonon scattering, whose calculated rates are unsure once they are so high, the mean width would be 12.0%. The fitted force constants give no imaginary phonon.", "The solution itself came to 0.12 W/(m K), as a mean over directions. That and the figures below may be far off, and count as no values. In our tests, crystals that were too anharmonic mostly came out at 0.4 to 0.9 times their measured conductivities, but CuI at 4 times. The force constants were fitted to the forces in 70 randomly displaced supercells, with Born charges found by perturbation theory with r²SCAN.", "By direction, the solution came to 0.12 W/(m K) along a, 0.12 along b and 0.12 along c.", "The heat capacity is 0.89 MJ/(m³ K). In displacements as large as classical thermal motion's, the cubic forces are 27% of the harmonic ones. The strongest bonds set that figure, which says little of a loosely held atom. Over all the modes, most of which carry little heat, the phonons' widths are on average 20.6% of their frequencies, and would be 12.0% without four-phonon scattering. Four-phonon collisions make 41% of the scattering of those that carry the heat.", "Half of the heat is carried by phonons below 16 cm⁻¹, and nine tenths below 65, in a spectrum that reaches 163 and whose widest gap runs from 71 to 121. Half is carried by free paths of over 0.68 nm, in modes that hold 2.6% of the heat capacity. Half is carried by phonons that are faster than 0.66 km/s, and half by those that live longer than 1.1 ps. These medians follow whichever modes still carry the heat, so more scattering can raise them.", "By frequency, in steps of 20 cm⁻¹ from zero, the shares of the heat are 56, 20, 11, 4, 0, 0, 1 and 8%. By branch, counted from the lowest at each wavevector, the first 6 carry 11, 16, 11, 11, 5 and 2%, and the other 66 together 43%.", "These are the 8 modes with the largest shares of the heat on this mesh of 243 wavevectors, each with its number of equivalent wavevectors, its frequency, speed and lifetime, and their joint share: branch 4 at q = (0, 0, 1/9), ×2, 9 cm⁻¹, 1.9 km/s, 6.4 ps, 3.2%; branch 4 at q = (1/9, 0, 0), ×2, 11 cm⁻¹, 2.0 km/s, 3.9 ps, 2.7%; branch 2 at q = (0, 0, 1/9), ×2, 4 cm⁻¹, 1.4 km/s, 9.4 ps, 2.7%; branch 3 at q = (1/9, 1/3, 0), ×4, 10 cm⁻¹, 1.2 km/s, 4.5 ps, 2.1%; branch 4 at q = (1/9, 0, −1/9), ×2, 10 cm⁻¹, 1.6 km/s, 4.0 ps, 1.7%; branch 3 at q = (0, 1/3, 0), ×2, 6 cm⁻¹, 0.92 km/s, 8.1 ps, 1.6%; branch 2 at q = (1/9, 0, −1/9), ×2, 7 cm⁻¹, 1.3 km/s, 5.7 ps, 1.6%; branch 1 at q = (1/9, 0, 0), ×2, 3 cm⁻¹, 0.63 km/s, 18 ps, 1.3%. The modes nearest Γ also stand for the longer waves that the mesh misses, so their shares, and those of the lowest frequencies, depend on the mesh. The four-phonon rates are sampled at random, so the lifetime and share of a mode that is scattered mostly that way can be far off.", "It would be 23% higher without four-phonon scattering, the same with one isotope of each element, and the same by relaxation times, which treat every collision as resisting the flow. Tunnelling between modes gives 74% of it, or 0.09 W/(m K), which is left out of the shares of the heat above. Our own correction for the longest sound waves, which phono3py's mesh samples poorly, gives 3% of the conductivity. In grains of 100 nm, whose walls scatter every phonon, it is 0.12 W/(m K), or 100% as much. That includes 0.09 W/(m K) of tunnelling, which was calculated again with the walls' scattering added to the modes' widths. Of the heat in those grains, tunnelling aside, half is carried below 17 cm⁻¹ and nine tenths below 66, and the lowest three branches carry 37%. With tunnelling, the conductivity within such a grain is 0.12 W/(m K) along a, 0.12 along b and 0.12 along c. Tunnelling isn't calculated again for the mean values without four-phonon scattering and with one isotope of each element, but is held at 0.09 W/(m K).", "By the fitted force constants, the lowest optical mode at Γ is 2 cm⁻¹, with 70% of its kinetic energy on I (30% on I1 and 20% on I4) and 20% on Tl; and the lowest mode of the waves that double the cell, at q = (0, 1/2, 0), is 3 cm⁻¹, with 65% of its kinetic energy on I (24% on I1 and 18% on I4), 23% on Tl and 11% on Cs. Under 40 cm⁻¹ the fit can be off by tens of cm⁻¹, and can hide a weak instability. A mode can be low because its atoms are heavy, so these shares needn't show which atom is held most loosely.", "At 300 K its phonons are strongly damped. Heat then also shifts their frequencies, which is left out, and can change the value by a third or more.", "In its harmonic spectrum, by frozen waves, a mode at Γ or on the zone's boundary is too soft, beside the calculation's noise, to be sure of its frequency or that it's real.", "The remaining notes are on the crystal's structure and ground state.", "The ground state's band edges weren't searched for again with spin–orbit coupling, so its gap with that may be too wide."]}, "run_times": {"this_property": ["Drawing of randomly displaced supercells: 1 s on 4 vCPUs (AMD EPYC).", "r²SCAN+rVV10 single point, 74 runs: from 16 s (72 atoms, 2 k-points) to 3.7 min (120 atoms, 2×2×2 k-mesh) on 16 vCPUs (Intel Xeon), summing to 74 min.", "r²SCAN DFPT permittivity and Born charges with their ground state (24 atoms, 20 k-points, further k-points of its own for the field's response): 10 s on one H100 GPU.", "phono3py and FourPhonon, phonon Boltzmann transport with three-phonon scattering and randomly sampled four-phonon processes, after a fit of force constants to given forces (24 atoms, 243 three-phonon q-points): 9.1 min on 16 vCPUs (AMD EPYC).", "Together these used 22 vCPU-hours and 10 s of an H100."]}}